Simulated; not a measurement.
{"formula": "Na2BaPuCl8", "space_group": "P2/m", "property": "magnetic ground state among collinear orders", "method": {"name": "r²SCAN+U (U = 1 eV on Pu)", "program": "dft", "known_error": "Our tests don't give its error for the magnetic order of a compound of Np or Pu, and it can choose the wrong order, or give one to a crystal that really has none."}, "notes": ["The moments are spins alone, and a site's is that within a sphere whose radius is about 0.4 of its atom's shortest bond.", "The values with spin–orbit coupling rest on a further run, with no atom moved and the spins started along c. All the others leave it out. A small change in an actinide's spin doesn't show that the coupling matters little.", "The moments on plutonium are the spins alone, without the orbital moment, which opposes the spin and is usually as large or larger. The real moments on plutonium, and their order, may be quite different, or they may vanish."], "caution": "Some of these results are doubtful; see the notes after them.", "values": {"magnetic_order": "ferromagnetic", "kind_of_order_is_decided_in_this_method": false, "net_moment_μB_per_formula_unit": 4.0, "magnetisation_T": 0.13, "site_moments_μB": {"Pu": 3.87}, "with_spin_orbit": {"sizes_of_spin_moments_μB": {"Pu": 3.68}, "net_spin_moment_μB_per_formula_unit": 3.84}, "without_it_on_the_same_k_points": {"sizes_of_spin_moments_μB": {"Pu": 3.87}, "net_spin_moment_μB_per_formula_unit": 4.0}, "list_of_orders": [{"order": "parallel spins", "energy_meV_per_magnetic_atom": 0}, {"order": "spins opposed in all of the Pu–Pu pairs at 6.20 Å, all at 6.64 Å and none at 8.91 Å", "energy_meV_per_magnetic_atom": 0.0}, {"order": "spins opposed in none of the Pu–Pu pairs at 6.20 Å, none at 6.64 Å and all at 8.91 Å", "energy_meV_per_magnetic_atom": 0.7}, {"order": "spins opposed in all of the Pu–Pu pairs at 6.20 Å, all at 6.64 Å and all at 8.91 Å", "energy_meV_per_magnetic_atom": 0.7}]}, "structure": {"cell": {"a": 6.197, "b": 8.914, "c": 6.637, "beta": 89.1}, "sites": [["Na", "2i", 0, 0.2381, 0], ["Ba", "1g", 0.5, 0, 0.5], ["Pu", "1h", 0.5, 0.5, 0.5], ["Cl", "2m", 0.1106, 0, 0.7618], ["Cl", "2n", 0.1706, 0.5, 0.7469], ["Cl", "4o", 0.3475, 0.289, 0.2664]], "relaxed_in": "r²SCAN+U (U = 1 eV on Pu)", "starting_structure": "a calculated one from the Alexandria database"}, "ground_state": {"method": "r²SCAN+U", "program": "dft", "energy_above_hull_meV_per_atom": 68}, "notes_on_the_results": {"notes": ["By their coarse meshes of k-points, the list's energies can be several meV off.", "The lowest orders that were compared lie within 1 meV per magnetic atom of each other, so in this method the crystal would order only below about 10 K, if at all, unless other pairs of spins couple more strongly.", "The magnetic order is undecided, since the lowest states are too close to rank with confidence. One of them has opposed spins and no net moment, and the values are for another.", "This is the lowest state found from eight collinear starts. The list's distances and energies, per Pu, are from rougher runs with fewer k-points, on the structure relaxed from parallel spins. With the full k-points, and relaxed only where that promised a gain, the best other state lies within 0.1 meV per Pu of it. The list leaves out further states, from +0.8 up.", "The electrons with a U may settle in several states, and this is the lowest that a search found in this cell."]}}